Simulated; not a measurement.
{"formula": "Ba3Sr3Sb2N2", "space_group": "P6_3/mmc", "property": "point defect", "of": {"defect": "K on Ba's site"}, "method": {"name": "r²SCAN+rVV10 supercell at one k-point, searched from several starting structures in PBEsol, relaxed in VASP, given its energies by single points in our DFT code, corrected for its size, and set against HSE06's band edges", "program": "VASP 6.6.1 for the supercells' structures, with our DFT code for their energies, our DFT code for the band edges and the permittivity, and pydefect 0.10.1 for the correction", "known_error": "Twenty-four acceptors' levels were 0.26 eV from measured ones on average, and mostly too deep; formation energies were 0.5 eV off for Schottky and Frenkel pairs, nearly all in halides, and a like calculation of neutral oxygen vacancies was 0.8 eV off. All those tests but the oxygen vacancies' had VASP's energies for the supercells, and not our DFT code's. The cells weren't relaxed again in our DFT code, which would usually change the energies only slightly."}, "notes": ["Charges from +1 to −1 were calculated, in a supercell of 60 atoms whose images lie 12.6 Å apart. There, at one mean-value k-point, away from Γ, VASP relaxed ten defect structures with PBEsol, and then, with r²SCAN+rVV10, the best at each charge that the defect held. A relaxation stops, often at its first step in the second functional, once it is predicted to gain under 4 meV more in the first or 8 meV in the second, and that gain is counted. One that runs out of steps may have up to 50 meV left. The size correction (after Kumagai and Oba) uses a static permittivity of 28 to 36 by axis.", "Only the nearest neighbours are listed, so longer bonds may be left out.", "The remaining notes are on the crystal's structure and ground state.", "Without spin–orbit coupling, a narrow gap in r²SCAN+rVV10 of a compound of Sb, Te, Hg or Tl can be too wide as well as too narrow."], "structure": {"cell": {"a": 7.428, "c": 12.553}, "sites": [["Ba", "6h", 0.8277, 0.6554, 0.25], ["Sr", "6g", 0.5, 0, 0], ["Sb", "2a", 0, 0, 0], ["Sb", "2c", "1/3", "2/3", 0.25], ["N", "4f", "1/3", "2/3", 0.6147]], "relaxed_in": "r²SCAN+rVV10", "starting_structure": "a calculated one from the Materials Project"}, "values": {"host_band_gap_eV": 1.34, "stable_charges": null, "transition_levels": [{"charges": "0/-1", "above_valence_band_eV": null, "below_conduction_band_eV": null}], "formation_energy_with_fermi_level_at_valence_band_top_eV": {"0": 1.23, "-1": 1.24}, "formation_energy_with_fermi_level_in_mid_gap_eV": 0.56, "growth_for_these_energies": {"favours_the_defect": "most", "chemical_potentials_from_elements_at_0_K_eV": {"K": 0.0, "Ba": -0.77}, "in_equilibrium_with": ["the phases into which the crystal would decompose, in its place", "elemental K", "N₂ gas at 1000 K and 1 bar", "solid Ba₃SbN from the Materials Project", "solid KBaSb from OQMD"]}}, "ground_state": {"method": "r²SCAN+rVV10", "program": "our DFT code", "energy_above_hull_meV_per_atom": 12, "magnetic_order": "none"}, "notes_on_the_results": {"notes": ["Aligned by the mean electrostatic potential, HSE06's valence-band top lies 0.32 eV below r²SCAN+rVV10's, and its conduction-band bottom 0.14 eV above r²SCAN+rVV10's, whose gap is 0.88 eV with the supercell's settings. These values leave out spin–orbit coupling, which narrows the ground state's gap by 0.06 eV. Unless it is said below, a deep level stays put while those edges move, so its depth changes by that edge's shift.", "The formation energies and levels are from single points in our DFT code with r²SCAN+rVV10, at the same k-point, on the structures that VASP relaxed: the perfect cell's and the defect's at charges of +1 and −1. The elements' energies are our DFT code's too, as the chemical potentials are. The structures, the spins, the orbitals that decide which states count and the band masses are VASP's. So are r²SCAN's own gap and band edges above.", "At a charge of −1, it has 2 N at 2.92 Å and 4 Sb at 3.76 Å, where Ba had 2 N at 2.68 Å and 4 Sb at 3.71 to 3.84 Å.", "These energies put the crystal 12 meV per atom above its competing phases of other formulas, which is within the functional's error, so it is taken as level with them, which narrows the chemical potentials' range or fixes them.", "N₂ is taken as no richer than at 1000 K and 1 bar, and all else is at 0 K. With the Fermi level less than 0.11 eV below the conduction-band bottom its energy is below zero, so it would form until it had pushed the Fermi level back.", "With two or more holes, this defect may have a lower structure than the search found, since the atoms around it can then bond or move in more ways than were tried. So the values that this is likeliest to change aren't given, and the others are for the structures that were found."]}, "run_times": {"this_property": ["Our DFT code, r²SCAN single point, 2 runs (20 atoms): 14 s (18 k-points) and 14 s (75 k-points) on 4 vCPUs (Intel Xeon 6975P-C).", "Our DFT code, r²SCAN single point with band energies, 2 runs (20 atoms, 75 k-points): 14 s (bands at 3 k-points) and 87 s (bands at 48 k-points) on 4 vCPUs (Intel Xeon).", "Our DFT code, HSE06 single point with band energies (20 atoms, 48 k-points, bands at 2 k-points): 4.2 min on 32 vCPUs (Intel Xeon).", "Our DFT code, r²SCAN single point with band energies (20 atoms, 48 k-points, bands at 4 k-points): 29 s on 4 vCPUs (Intel Xeon).", "Our DFT code, r²SCAN DFPT Γ-point phonons, permittivity and Born charges with their ground state (20 atoms, 75 k-points, further k-points of its own for the field's response): 6.2 min on 16 vCPUs (Intel Xeon).", "pydefect, finite-size charge corrections, 10 runs: 2 to 4 s each on 4 vCPUs (AMD EPYC), summing to 26 s.", "Our DFT code, r²SCAN+rVV10 single point, 3 runs (60 atoms, 1 k-point): from 33 s to 2.1 min (charged cell) on 4 vCPUs (Intel Xeon), summing to 4.5 min.", "Our DFT code, r²SCAN+rVV10 single point with band energies (20 atoms, 48 k-points, bands at 4 k-points): 21 s on 4 vCPUs (Intel Xeon).", "Its runs, timed or not, include those on the perfect crystal, and any on an element, but not those behind its hull of competing phases."]}}